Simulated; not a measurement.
{"formula": "NaYCu2Sb2", "space_group": "P-3m1", "property": "Mössbauer parameters", "of": {"nucleus": "121Sb"}, "method": {"name": "r²SCAN", "program": "dft", "known_error": "In our tests its isomer shifts missed 16 measured ones by 0.5 mm/s on average, and its quadrupole couplings missed 83 measured ones of various elements, three of them Sb's, by 10% in the median."}, "notes": ["The parameters are for atoms at rest. Velocities are for the γ ray of 37.13 keV. The coupling is eQVzz, for the ground level's tabulated quadrupole moment Q of −543 mb (Stone, IAEA, INDC(NDS)-0833, 2021).", "The isomer shift is against InSb, from the density at the nucleus by a straight line that is fitted to the measured shifts of 16 sites. In our tests that line put InSb itself at +0.47 mm/s, and not at zero. How well it ranks similar crystals hasn't been tested.", "Spin–orbit coupling is left out, which can move the gradients at and beside Sb. In our tests it moved some heavy elements' by next to nothing, and Bi's in Bi₂Se₃ by over half."], "values": {"sites": {"Sb": {"isomer_shift_mm_per_s": 1.88, "quadrupole_coupling_mm_per_s": 2.96, "Vzz_1e21_V_per_m2": -6.74, "asymmetry": 0, "Vzz_axis": "along c"}}}, "structure": {"cell": {"a": 4.391, "c": 8.289}, "sites": [["Na", "1a", 0, 0, 0], ["Y", "1b", 0, 0, 0.5], ["Cu", "2d", "1/3", "2/3", 0.2819], ["Sb", "2d", "1/3", "2/3", 0.7375]], "relaxed_in": "r²SCAN", "starting_structure": "a calculated one from the Open Quantum Materials Database"}, "ground_state": {"method": "r²SCAN", "program": "dft", "energy_above_hull_meV_per_atom": 1, "magnetic_order": "none"}, "notes_on_the_results": {"notes": ["By Löwdin's projections, Sb's valence shell holds 1.61 s and 4.24 p electrons, of which the p orbital along the axis of Vzz holds 1.50 electrons, and the two across it 1.37 each on average. These counts move charge from anions to cations, so they compare only between sites with like neighbours, and to about 0.03 electron. In our tests an imbalance of under 0.2 electron followed the gradient poorly. In a few test crystals an s electron was worth about −19 mm/s of shift, and a p electron +1."]}, "run_times": {"this_property": ["r²SCAN single point with electric field gradients (6 atoms, 3,630 k-points): 15 s on 16 vCPUs (Intel Xeon).", "r²SCAN single point with electric field gradients (6 atoms, 1,800 k-points): 40 s on 4 vCPUs (Intel Xeon).", "r²SCAN single point (6 atoms, 726 k-points): 28 s on 4 vCPUs (Intel Xeon).", "Together these used 8.5 vCPU-minutes."]}}